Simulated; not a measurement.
{"formula": "C5H6N4O5", "space_group": "P2_1/c", "property": "relaxed structure and formation energy", "method": {"name": "r²SCAN+rVV10", "program": "dft", "known_error": "On molecular and organic crystals with hydrogen in our tests, none with a Hubbard U, it put 14 formation energies 0.1 eV per atom below their measured enthalpies, and made volumes 5% too small, on average. Its competing phases and elements may have used any of our builds. Put on one zero, their energies agreed within 0.13 meV per atom in nine of ten, but about one magnetic run in fifty ended in another state."}, "notes": ["The hull is built from a list of measured and predicted phases of these elements, in the same method. Most of those were relaxed by a learned potential and then loosely by DFT, which in a few left the potential's cell as it was.", "The formation energy leaves out zero-point energy, which matters with so much hydrogen, and in our tests those of compounds rich in N–H bonds lay 0.06 to 0.19 eV per atom below their measured enthalpies.", "The cohesive energy is relative to free atoms, and not to free molecules.", "An organic compound can lie far above the hull and still keep, since its bonds change only over high barriers.", "The groups are judged by their atoms' distances, and leave out bonds to metals.", "A label such as C1 counts that element's sites, in the structure's order.", "The formation energy is relative to graphite, H₂ molecules, O₂ molecules and N₂ molecules.", "Our list of phases has no other structure of this formula, so none was compared.", "In a crystal of molecules, the gap in r²SCAN+rVV10 was typically 35 to 45% narrower than by G₀W₀ in our tests."], "structure": {"cell": {"a": 7.49, "b": 8.679, "c": 11.189, "beta": 96.03}, "sites": [["C", "4e", 0.1749, 0.0183, 0.117], ["C", "4e", 0.2047, 0.1335, 0.0333], ["C", "4e", 0.2185, 0.6313, 0.5911], ["C", "4e", 0.2804, 0.0921, 0.9279], ["C", "4e", 0.3172, 0.5595, 0.4069], ["H", "4e", 0.1172, 0.0417, 0.1994], ["H", "4e", 0.1991, 0.7258, 0.6513], ["H", "4e", 0.2213, 0.1308, 0.4877], ["H", "4e", 0.3083, 0.717, 0.9689], ["H", "4e", 0.3111, 0.1787, 0.8637], ["H", "4e", 0.3734, 0.5985, 0.3267], ["O", "4e", 0.0248, 0.222, 0.7081], ["O", "4e", 0.0936, 0.001, 0.6329], ["O", "4e", 0.3109, 0.527, 0.9275], ["O", "4e", 0.4813, 0.12, 0.3308], ["O", "4e", 0.5049, 0.6289, 0.8203], ["N", "4e", 0.0912, 0.142, 0.6341], ["N", "4e", 0.1654, 0.212, 0.5418], ["N", "4e", 0.2849, 0.6676, 0.4881], ["N", "4e", 0.436, 0.5113, 0.8582]], "relaxed_in": "r²SCAN+rVV10", "before_relaxation": {"source": "a measured one from the Crystallography Open Database", "space_group": "P2_1/c", "cell": {"a": 7.724, "b": 8.698, "c": 11.62, "beta": 92.74}, "sites": [["C", "4e", 0.1738, 0.0181, 0.1132], ["C", "4e", 0.2071, 0.1332, 0.0338], ["C", "4e", 0.2147, 0.6302, 0.5865], ["C", "4e", 0.282, 0.0926, 0.931], ["C", "4e", 0.3173, 0.5576, 0.4091], ["H", "4e", 0.1355, 0.0363, 0.1826], ["H", "4e", 0.1972, 0.7111, 0.639], ["H", "4e", 0.213, 0.1452, 0.4968], ["H", "4e", 0.2967, 0.7408, 0.9706], ["H", "4e", 0.2999, 0.1663, 0.8768], ["H", "4e", 0.3611, 0.5884, 0.3395], ["O", "4e", 0.0329, 0.2234, 0.7083], ["O", "4e", 0.0961, 0.0035, 0.6355], ["O", "4e", 0.3098, 0.5285, 0.9263], ["O", "4e", 0.4803, 0.1156, 0.3327], ["O", "4e", 0.4991, 0.6301, 0.8196], ["N", "4e", 0.0966, 0.1433, 0.6359], ["N", "4e", 0.1707, 0.2115, 0.5447], ["N", "4e", 0.2819, 0.6659, 0.4865], ["N", "4e", 0.4329, 0.5134, 0.8579]]}}, "values": {"formation_energy_eV_per_atom": -0.208, "energy_above_hull_meV_per_atom": 531, "cohesive_energy_eV_per_atom": 4.51, "band_gap_eV": 2.86, "gap_is_direct": false, "least_direct_gap_eV": 2.88, "density_g_per_cm3": 1.86, "volume_Å3_per_atom": 9.04, "magnetic_order": "none", "covalent_groups_of_non_metals_per_formula_unit": {"C5H6N3O2": 1, "NO3": 1}, "dimensions_of_bonding": 0, "is_polar": false, "nearest_neighbours_Å": {"H–N": 1.04, "C–H": 1.08, "O–N": 1.22, "C–N": 1.34}, "neighbours": {"C1 and C4": "1 H at 1.08 Å and 2 C at 1.37 to 1.41 Å (C–C–C 118 to 120°)", "C2": "1 N at 1.38 Å and 2 C at 1.40 and 1.41 Å", "C3 and C5": "1 H at 1.08 Å, 1 N at 1.34 to 1.35 Å and 1 C at 1.37 to 1.38 Å (N–C–C 120 to 121°)", "H1, H2, H5 and H6": "1 C at 1.08 Å", "H3 and H4": "1 N at 1.04 to 1.05 Å, facing 1 O at 1.70 to 1.71 Å (N–H···O 167 to 171°)", "O1, O2, O3, O4 and O5": "1 N at 1.22 to 1.28 Å", "N1": "2 O at 1.22 and 1.23 Å (126° apart) and 1 N at 1.37 Å", "N2": "1 H at 1.05 Å, 1 N at 1.37 Å and 1 C at 1.38 Å (N–N–C 126°)", "N3": "1 H at 1.04 Å and 2 C at 1.34 and 1.35 Å (C–N–C 122°)", "N4": "3 O (2 at 1.24 and 1 at 1.28 Å)"}, "lowest_mixture_of_other_formulas": [{"formula": "C3H3O3N3", "space_group": "C2/c", "share_of_atoms": 0.7, "formation_energy_eV_per_atom": -0.711, "structure_is_from": "the Materials Project"}, {"formula": "NH4HCO3", "space_group": "Pccn", "share_of_atoms": 0.25, "formation_energy_eV_per_atom": -0.965, "structure_is_from": "the Materials Project"}, {"formula": "C", "share_of_atoms": 0.05}], "energy_above_that_mixture_meV_per_atom": 531}, "measured": ["Measured at 296 K: a = 7.724 Å, b = 8.698 Å, c = 11.620 Å and β = 92.74° (Meiyappan et al., Zeitschrift für Kristallographie - New Crystal Structures 214, 201, 1999; COD 8101466). The relaxed volume is 7.2% smaller. In the measured cell, the relaxed fractional coordinates put every atom but H within 0.07 Å of its measured place, and every H within 0.26 Å. A measured place of H is often rough, above all where it was found with X-rays, which hardly see H and put it too near the atom that it is bonded to.", "Measured: volume 9.75 Å³/atom (296 K, diffraction)."], "notes_on_the_results": {"notes": ["DFT reaches this structure both by itself and after a learned potential has taken the relaxation's first steps. No distortion of lower symmetry was looked for, except any that an order of spins or orbitals brings, so the crystal may be unstable against one.", "Its volume ends 7% smaller than in the measured structure from which it began. The calculation leaves out thermal and zero-point expansion.", "The strongest bonds, judged by their lengths, form separate C₅H₆O₂N₃ and NO₃ groups, and the shortest contact between those is H–O at 1.70 Å. Between atoms other than H it is O–N at 2.72 Å.", "No moments survive from a start with parallel spins.", "The band gap is indirect, from Γ to a point near k = (0.47, 0.33, 0). The least direct gap lies at the zone-boundary point k = (0.5, 0, 0). Here k is in the reciprocal axes of the conventional cell."]}, "run_times": {"relaxation_and_ground_state": ["The learned potential PET-MAD, first guess at the structure, which DFT may not use (80 atoms): 24 s on 4 vCPUs (Intel Xeon).", "r²SCAN+rVV10 single point, 2 runs (80 atoms, 12 k-points, spin-polarised): 21 to 29 s each on 16 vCPUs (Intel Xeon).", "r²SCAN+rVV10 relaxation, 5 runs (80 atoms): from 12 s (12 k-points, 2 steps) to 36 s (12 k-points, 13 steps) on 16 vCPUs (Intel Xeon), summing to 2.3 min.", "r²SCAN+rVV10 single point with band energies, 2 runs (80 atoms, 12 k-points): 29 s (bands at 45 k-points) and 29 s (bands at 37 k-points) on 16 vCPUs (Intel Xeon).", "Together these used 68 vCPU-minutes."]}}